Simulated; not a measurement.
{"formula": "BaSr2In3", "space_group": "P4/mmm", "property": "Bader charges", "method": {"name": "r²SCAN, with Bader's analysis of the density", "program": "our DFT code", "known_error": "In our tests on over 100 crystals, our DFT code's and VASP's mean charges of an element differed by 0.01 e in the median, and by about 0.3 e at most, in perchlorates, where our DFT code's match a calculation with all the electrons."}, "notes": ["Sites are numbered by element in the order of the structure's list, and are given only where an element's atoms differ by 0.05 e or more.", "A Bader charge is not an oxidation state: in a salt it's usually smaller, and in an alloy it also counts how the atoms share the space.", "Our own script averages the atoms' charges, and gives any maximum of the density on a bond between two like atoms of a non-metal or metalloid to those atoms.", "Electrons between the atoms, as in an electride, count as an atom's unless the density has a maximum there."], "values": {"mean_charges_e": {"Ba": 1.11, "Sr": 1.28, "In": -1.22}, "charges_of_unlike_sites_e": {"In1": -1.27, "In2": -1.2}, "mean_basin_volumes_Å3": {"Ba": 30.9, "Sr": 22.0, "In": 45.2}}, "structure": {"cell": {"a": 4.121, "c": 12.401}, "sites": [["Ba", "1a", 0, 0, 0], ["Sr", "2g", 0, 0, 0.3393], ["In", "1d", 0.5, 0.5, 0.5], ["In", "2h", 0.5, 0.5, 0.1824]], "relaxed_in": "r²SCAN", "starting_structure": "a calculated one from the Alexandria database"}, "ground_state": {"method": "r²SCAN", "program": "our DFT code", "energy_above_hull_meV_per_atom": 37, "magnetic_order": "none"}, "run_times": {"this_property": ["Our DFT code, r²SCAN single point with Bader charges (6 atoms, 432 k-points): 13 s on 4 vCPUs (AMD EPYC)."]}}